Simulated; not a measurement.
{"formula": "NiRhF6", "space_group": "R-3", "property": "infrared spectrum", "method": {"name": "r²SCAN+U (U = 2.4 eV on Ni), from the harmonic vibrations at Γ and the Born charges, with those charges from Berry phases, and with the electronic permittivity in HSE06", "program": "dft", "known_error": "In our tests of r²SCAN on 200 measured infrared and Raman lines of 41 crystals, half of the frequencies were within 1.6% and nine in ten within 7%, soft ones worst, but no intensity was compared with a measurement; none of those tests was on a magnet."}, "notes": ["In our tests HSE06's electronic permittivity was 5% below the measured one in MnO, and 7 to 25% below PBEsol+U's in four oxides.", "By symmetry, the optical modes are 3Ag + 3Eg, seen in Raman spectra alone; and 4Au + 4Eu, seen in infrared spectra alone.", "The lines are at their harmonic, transverse frequencies. Stability away from Γ wasn't calculated. Intensities are areas, averaged over directions and for a mole of the formula as it's written. A relative one has the largest as 100, and is null where symmetry forbids the line. Brackets give the direction of the field that is absorbed. Only the main shares of the kinetic energy are given. A line with no motion named may still stretch bonds.", "The remaining notes are on the crystal's structure and ground state.", "r²SCAN+U can choose the wrong magnetic order, or give one to a crystal that really has none."], "caution": "The crystal's structure or ground state is in some doubt; see the notes after the results.", "values": {"infrared_active_lines": 8, "strongest_line_cm-1": 570, "its_intensity_km_per_mol": 1245, "total_intensity_km_per_mol": 2313, "highest_polar_longitudinal_frequency_cm-1": 667, "lines": [{"frequency_cm-1": 149, "symmetry": "Eg", "relative_intensity": null, "raman_active": true, "kinetic_energy": "F 100%"}, {"frequency_cm-1": 201, "symmetry": "Eu (⊥ c)", "relative_intensity": 6, "raman_active": false, "kinetic_energy": "F 88%"}, {"frequency_cm-1": 221, "symmetry": "Au (∥ c)", "relative_intensity": 6, "raman_active": false, "kinetic_energy": "Ni 58%, F 38%"}, {"frequency_cm-1": 241, "symmetry": "Eu (⊥ c)", "relative_intensity": 4, "raman_active": false, "kinetic_energy": "Ni 49%, F 26%, Rh 26%"}, {"frequency_cm-1": 246, "symmetry": "Ag", "relative_intensity": null, "raman_active": true, "kinetic_energy": "F 100%"}, {"frequency_cm-1": 264, "symmetry": "Ag", "relative_intensity": null, "raman_active": true, "kinetic_energy": "F 100%"}, {"frequency_cm-1": 269, "symmetry": "Au (∥ c)", "relative_intensity": 1, "raman_active": false, "kinetic_energy": "F 73%, Rh 27%"}, {"frequency_cm-1": 294, "symmetry": "Eg", "relative_intensity": null, "raman_active": true, "kinetic_energy": "F 100%"}, {"frequency_cm-1": 368, "symmetry": "Au (∥ c)", "relative_intensity": 3, "raman_active": false, "kinetic_energy": "F 73%, Ni 20%", "motion": "stretches Ni–F"}, {"frequency_cm-1": 383, "symmetry": "Eu (⊥ c)", "relative_intensity": 10, "raman_active": false, "kinetic_energy": "F 69%, Ni 18%", "motion": "stretches Ni–F"}, {"frequency_cm-1": 452, "symmetry": "Eg", "relative_intensity": null, "raman_active": true, "kinetic_energy": "F 100%", "motion": "stretches Rh–F"}, {"frequency_cm-1": 570, "symmetry": "Au (∥ c)", "relative_intensity": 55, "raman_active": false, "kinetic_energy": "F 74%, Rh 26%", "motion": "stretches Rh–F"}, {"frequency_cm-1": 570, "symmetry": "Eu (⊥ c)", "relative_intensity": 100, "raman_active": false, "kinetic_energy": "F 75%, Rh 24%", "motion": "stretches Rh–F"}, {"frequency_cm-1": 601, "symmetry": "Ag", "relative_intensity": null, "raman_active": true, "kinetic_energy": "F 100%", "motion": "stretches Rh–F and Ni–F"}]}, "structure": {"cell": {"a": 4.933, "c": 13.535}, "sites": [["Ni", "3a", 0, 0, 0], ["Rh", "3b", 0, 0, 0.5], ["F", "18f", 0.01, 0.3584, 0.2495]], "relaxed_in": "r²SCAN+U (U = 2.4 eV on Ni)", "starting_structure": "a calculated one from the Materials Project"}, "ground_state": {"method": "r²SCAN+U", "program": "dft", "energy_above_hull_meV_per_atom": 0, "magnetic_order": "ferromagnetic"}, "notes_on_the_results": {"notes": ["The Born charges, as means over directions and each element's atoms, are 2.42 for Ni, 3.82 for Rh and −1.04 for F.", "The remaining notes are on the crystal's structure and ground state.", "The crystal has moments on Rh, which has no U, and in our tests on such compounds the gap in r²SCAN+U was typically a third of HSE06's.", "The ground state leaves out spin–orbit coupling, which is strong on Rh, and can change or remove the moments, and with them the order and any gap."]}, "run_times": {"this_property": ["r²SCAN+U finite-difference Γ-point phonons with their ground state (8 atoms, 432 k-points, spin-polarised): 5.2 min on 16 vCPUs (AMD EPYC).", "r²SCAN+U single point with Berry-phase polarisation (8 atoms, 8×8×8 k-mesh, spin-polarised): 60 s on 4 vCPUs (AMD EPYC).", "r²SCAN+U single point with Berry-phase polarisation, 8 runs (8 atoms, 8×8×8 k-mesh, spin-polarised): 62 to 74 s each on 16 vCPUs (AMD EPYC), summing to 9.1 min.", "HSE06 single point (8 atoms, 98 k-points, spin-polarised): 52 s on 16 vCPUs (AMD EPYC).", "HSE06 DFPT permittivity and Born charges with their ground state (8 atoms, 98 k-points, 128-point k-mesh for the field's response in a reduced basis, 3×3×3 k-mesh for the exact exchange in that response, spin-polarised): 24 min on 32 vCPUs (AMD EPYC).", "Together these used 17 vCPU-hours."]}}